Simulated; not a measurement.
{"formula": "InGaVF6", "space_group": "P312", "property": "electric field gradients and quadrupole couplings", "method": {"name": "r²SCAN+U (U = 1 eV on V)", "program": "dft", "known_error": "In our tests on 74 crystals, none a known magnet or with a U, 83 quadrupole couplings lay typically 10% from the measured ones, but small ones can be far off, and in four salts with nearly degenerate d orbitals Fe's Mössbauer splittings were mostly 1.6 to 3 times too large."}, "notes": ["The gradients are for atoms at rest. Vzz is the tensor's principal value of largest size. A coupling is the size of eQVzz/h, for the isotope's tabulated quadrupole moment Q (Stone, IAEA, INDC(NDS)-0833, 2021).", "Spin–orbit coupling is left out, which can move the gradients at and beside In. In our tests it moved some heavy elements' by next to nothing, and Bi's in Bi₂Se₃ by over half.", "The gradients are those of the magnetic state, whose order, uneven filling of the orbitals or slight distortion can give a site a gradient or an asymmetry that the structure's symmetry forbids. Where it makes a site's atoms differ, the largest is given. An NQR line leaves out the hyperfine field of that order, which would split it.", "The remaining notes are on the crystal's structure and ground state.", "In our tests on five chlorides and bromides, the gap in r²SCAN with a U was up to 1.5 eV too narrow. We have tested no fluoride, whose gap may be several eV too narrow.", "r²SCAN+U can choose the wrong magnetic order, or give one to a crystal that really has none."], "caution": "Some of these results are doubtful; see the notes after them.", "structure": {"cell": {"a": 5.356, "c": 5.915}, "sites": [["In", "1a", 0, 0, 0], ["Ga", "1d", "1/3", "2/3", 0.5], ["V", "1f", "2/3", "1/3", 0.5], ["F", "6l", 0.0262, 0.384, 0.3212]], "relaxed_in": "r²SCAN+U (U = 1 eV on V)", "starting_structure": "a calculated one from the Alexandria database"}, "values": {"sites": {"In": {"Vzz_1e21_V_per_m2": -2.67, "asymmetry": 0.0, "isotope": "115In", "quadrupole_coupling_size_MHz": 49.8, "highest_NQR_line_MHz": 8.3}, "Ga": {"Vzz_1e21_V_per_m2": 1.29, "asymmetry": 0.0, "Vzz_axis": "along c", "isotope": "69Ga", "quadrupole_coupling_size_MHz": 5.33, "highest_NQR_line_MHz": 2.66}, "V": {"Vzz_1e21_V_per_m2": 1.3, "asymmetry": 0.0, "isotope": "51V", "quadrupole_coupling_size_MHz": 1.64, "highest_NQR_line_MHz": 0.351}, "F": {"Vzz_1e21_V_per_m2": 7.65, "asymmetry": 0.83}}}, "ground_state": {"method": "r²SCAN+U", "program": "dft", "energy_above_hull_meV_per_atom": 40, "magnetic_order": "antiferromagnetic", "kind_of_order_is_decided_in_this_method": false}, "notes_on_the_results": {"notes": ["By Löwdin's projections, Ga's p orbital along the axis of Vzz holds 0.36 electrons, and the two across it 0.38 each on average. These counts move charge from anions to cations, so they compare only between sites with like neighbours, and to about 0.03 electron. In our tests an imbalance of under 0.2 electron followed the gradient poorly.", "Where the asymmetry is near 1, Vzz's sign and axis say little.", "The remaining notes are on the crystal's structure and ground state.", "The magnetic order is undecided, since the lowest states are too close to rank with confidence.", "The gap depends on the order: in r²SCAN+U and on the same k-points, another state, with a net moment of 3.0 μB per formula unit, has a gap that is 0.07 eV narrower."]}, "run_times": {"this_property": ["r²SCAN+U single point with electric field gradients (18 atoms, 192 k-points, spin-polarised): 26 s on 16 vCPUs (AMD EPYC).", "r²SCAN+U single point (18 atoms, 192 k-points, spin-polarised): 38 s on 16 vCPUs (AMD EPYC).", "Together these used 17 vCPU-minutes."]}}